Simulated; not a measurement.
{"material": "amorphous Ni₅₅N₃₁Si₁₄", "nominal_atomic_percent": {"N": 31.0, "Ni": 55.0, "Si": 14.0}, "how_its_cells_were_made": "The learned potential PET-MAD-S 1.6 cooled 6 melts of about 100 atoms (starting temperature 2000 to 2200 K) at 44 to 49 K/ps, with its pressure corrected to DFT's, to 45% of their starting temperature, and then to 300 K in a few ps. VASP, in r²SCAN at one k-point, without spin, then relaxed each glass's atoms and volume at 0 K. Springs keep nitrogen atoms from pairing while a cell is hot, so a real melt might lose that nitrogen as gas. So fast a quench leaves more disorder than a real glass has, and the composition may really crystallise or unmix. A quench can leave far fewer Si–N bonds than a sputtered film has.", "cell": "Number 1 of 6. One cell's values scatter about the glass's.", "atoms_in_the_cell": {"N": 30, "Ni": 54, "Si": 14}, "structure": {"method": "A learned potential's quench, relaxed in r²SCAN by VASP.", "cubic_cell_side_angstrom": 10.072, "positions_angstrom": {"N": [[0.94, 4.59, 4.26], [0.86, 1.33, 0.16], [7.68, 8.85, 4.56], [3.86, 5.5, 1.55], [3.51, 6.95, 9.0], [0.03, 5.23, 6.77], [6.96, 6.39, 3.35], [2.15, 9.87, 2.24], [1.52, 4.19, 1.49], [1.75, 9.25, 8.4], [8.28, 4.14, 5.31], [8.05, 6.94, 1.09], [7.96, 1.47, 4.48], [5.71, 10.04, 3.18], [9.84, 4.14, 9.24], [0.28, 2.3, 5.72], [8.22, 1.1, 8.04], [5.67, 0.5, 5.83], [6.74, 5.26, 8.36], [5.31, 8.86, 0.71], [9.76, 7.31, 3.39], [6.11, 8.08, 7.56], [0.2, 2.14, 2.92], [0.72, 7.67, 0.48], [9.42, 7.76, 6.22], [0.19, 9.86, 4.47], [6.07, 3.87, 2.11], [3.49, 2.85, 2.96], [9.0, 4.66, 2.36], [7.58, 1.49, 1.49]], "Ni": [[3.61, 8.79, 8.59], [7.75, 3.26, 1.81], [3.83, 0.64, 5.27], [6.97, 6.32, 9.8], [1.61, 1.09, 8.48], [7.11, 4.1, 6.92], [0.13, 8.73, 7.64], [1.02, 6.85, 6.48], [8.52, 6.11, 5.92], [2.36, 5.1, 5.49], [2.11, 1.54, 3.06], [5.32, 3.34, 3.68], [3.87, 1.08, 7.74], [1.39, 6.56, 3.92], [6.42, 7.5, 4.74], [4.29, 6.38, 4.57], [4.4, 1.2, 2.89], [8.98, 5.14, 0.44], [2.93, 3.49, 7.36], [7.05, 3.83, 9.51], [9.39, 1.53, 1.19], [7.38, 1.3, 9.76], [5.35, 2.42, 6.18], [9.14, 7.59, 9.77], [3.18, 5.23, 9.49], [9.05, 2.69, 8.54], [1.68, 7.37, 8.97], [6.02, 6.4, 6.93], [6.35, 7.79, 2.07], [5.53, 5.58, 2.46], [2.52, 0.94, 0.79], [3.6, 8.95, 1.61], [7.92, 8.0, 7.41], [6.45, 5.18, 4.79], [2.02, 9.42, 4.14], [8.76, 5.32, 8.18], [1.17, 5.97, 0.88], [4.46, 8.73, 3.82], [6.48, 0.07, 1.51], [6.4, 8.73, 9.23], [3.21, 2.97, 4.84], [5.54, 2.54, 1.03], [2.22, 9.57, 6.65], [3.46, 6.36, 7.24], [4.74, 0.43, 9.91], [3.6, 2.78, 9.61], [4.65, 7.06, 0.42], [1.26, 8.2, 2.17], [1.13, 5.0, 8.25], [4.93, 8.83, 6.42], [6.42, 0.63, 7.55], [1.19, 3.11, 9.87], [0.58, 9.54, 10.0], [5.04, 4.46, 8.2]], "Si": [[4.52, 4.56, 5.96], [3.22, 3.83, 1.49], [1.88, 1.8, 6.27], [9.69, 1.36, 4.38], [10.01, 3.99, 5.56], [5.55, 2.33, 8.68], [7.15, 2.92, 4.87], [8.57, 9.67, 8.86], [6.81, 0.18, 4.5], [2.86, 7.76, 5.44], [8.56, 6.32, 2.64], [3.23, 6.82, 2.56], [9.31, 8.48, 4.6], [0.43, 3.87, 2.76]]}}, "density": {"method": "The volume that VASP's r²SCAN gave after the learned potential's quench.", "known_error": "Against 31 measured amorphous metals it was 3% high on average, and its root-mean-square error in a change was 9%.", "g_per_cm3": 6.47}, "resistivity": {"method": "Calculated by the Kubo–Greenwood formula, in r²SCAN without spin, by our plane-wave PAW DFT code, at 500 eV on a shifted 3×3×3 mesh. The formula's delta function is broadened to a half-width of 0.1 eV at 1/e of its height. The conductivity is averaged over the axes. The structure is VASP's relaxed one, with no thermal motion, so the temperature enters only by the Fermi function. Spin–orbit coupling, localisation beyond the cell, and a real sample's impurities, voids and surfaces are left out.", "known_error": "It narrowly missed our bar on 93 measured amorphous metals with under 40% of Mn, Fe and Co. It was about 10% low on average, and the root-mean-square error of the logarithm was 26% (32% among films), against 53% for one constant. By a split made afterwards, the 71 that are based on transition metals give 21% against 28%, with 83% of clearly different pairs in the right order, where our bar is 85%. All ten that measure over 300 µΩ cm came out at 0.4 to 0.7 of that. Only one of the 93 held nitrogen, and none was a boride or phosphide of an early transition metal.", "cautions": ["Some of these results are doubtful; see the notes after them."], "at_300_k_microohm_cm": 278.0, "at_other_broadenings_microohm_cm": {"0.05 eV": 291.0, "0.2 eV": 252.0, "0.4 eV": 234.0}, "notes_on_the_results": {"cautions": ["In this cell, the program found no broadening at which the conductivity is level at 300 K.", "The ten checked alloys that were calculated at over 200 µΩ cm came out at 0.5 to 1.4 of their measured values, and mostly too low."]}}, "density_of_states": {"method": "Our sums over the same levels, in r²SCAN without spin, by our plane-wave PAW DFT code, each broadened by exp(−x²/s²) with s = 0.15 eV, and counting both spins.", "known_error": "It wasn't checked against measurements. A measured Sommerfeld coefficient is larger than the bare one, by the electrons' coupling to vibrations and spins.", "at_the_fermi_level_per_ev_and_atom": 0.54}, "run_times": ["r²SCAN ground state and Kubo–Greenwood sums in our DFT code (98 atoms): 134 s on 16 vCPUs (AMD EPYC)."]}